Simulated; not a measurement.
{"film": "Ru", "face": "Ru(0001)", "precursor": "Ru(EtCp)(dmpd)", "co_reactants": ["O3"], "abbreviations": {"dmpd": "2,4-dimethylpentadienyl, C7H11", "Hdmpd": "2,4-dimethyl-1,3-pentadiene, C7H12", "EtCpH": "1-ethylcyclopentadiene, C7H10", "EtCp": "ethylcyclopentadienyl, C7H9"}, "about": "A calculated cycle of thermal atomic layer deposition (ALD), in growth on one face of the film itself, so it says nothing of nucleation on another material. Its values are calculated, and use a measurement only where they say so. The precursor and the process may never have been tried, and volatility wasn't calculated. * marks an adsorbed species, (g) a gas and (s) a solid. Formulas show which atoms are joined, and no multiple bonds.", "caveat": "In rev-vdW-DF2's tests of this slab with Cl, CO and an adatom, a finer k-mesh than the energies' moved an energy of adsorption by up to 0.01 eV (0.5%), a wider cell (where the site was the same) by 0.01 eV (0.6%), and more held layers by 0.07 eV (3.3%), where the percentages are of those energies' mean size.", "series": ["Thermal ALD on Ru(0001) with O3, in which the metal's precursor changes", "Thermal ALD on Ru(0001) from Ru(EtCp)(dmpd), in which the co-reactant changes", "Thermal ALD from Ru(EtCp)(dmpd) and O3, in which the film or its face changes"], "conditions": "Ru(EtCp)(dmpd) at 10 Pa for 2 s, then O3 at 100 Pa for 10 s, each followed by 5 s in vacuum.", "method": {"slab": "The slab was cut from the crystal at rev-vdW-DF2's lattice (a = 2.711, c = 4.276 Å), and is 6.4 Å thick, with its lowest 50% of atoms held.", "dft": "Plane-wave PAW DFT in our DFT code. Each adsorbed fragment and each step was calculated alone on a slab about 11 to 14 Å wide. Learned potentials proposed poses and paths, and rev-vdW-DF2 gave the structures and the adsorbates' harmonic vibrations. r²SCAN+rVV10, optB88-vdW and RPBE are single points on those. optB88-vdW is close kin to rev-vdW-DF2, so their agreement shows little. RPBE has no dispersion, and can leave a molecule unbound on those structures, which acts as a false barrier to its landing, so its kinetics means little for bulky precursors.", "network": "The steps were listed by rule: the loss of each ligand, the scissions of small fragments, chosen transfers of H and of ligands, and the ways to volatile products. A step outside that list may be faster. A metal complex or silane that any of our cycles doses is taken only in the pose in which it lands, even where a step makes it on the face. Some have a form that is lower by 0.2 to about 2 eV, so such a step can be far too slow. A larger ligand breaks down only by the one or two routes that a rough search with the learned potential PET-MAD found easiest, and takes H in one order. That choice matters: for one Ru precursor, adding other cycles' carbon fragments cut the growth 7 to 600 times, and the precursor's own deposition thousands of times.", "rates": "Harmonic transition-state theory, on the adsorbates' own modes less a saddle's lowest, with those under 50 cm⁻¹ raised to that, and ideal gases with their full entropy. There's no tunnelling, and equivalent paths count once. Diffusion and a molecule's landing in its adsorbed state are assumed to have no barrier. An atom joins or leaves a solid, with no barrier, as a bare adatom. On a flat face a lone one usually lies well above the solid, so the last ligand may leave more easily at a real step or island. A metal atom can also do so with one of the face's O, as at a kink, and in a further run with one halogen. Either can give etching, which may or may not be real. Where DFT's layers of a compound film's own elements, or of Al or Zn, gather into islands, atoms also pass straight between those and the solids, which can speed etching as well as growth, though a step's values are a lone adatom's. Other atoms first have to leave theirs.", "simulation": "Our own mean-field rate equations, with 15 sites a nm² and nothing fitted to measurements, ran from the clean face for up to 100 cycles. Residues can go on building up for thousands, so even a growth that isn't marked as still changing may later fall, or stop. By-products never return, one with a metal, Si or B but no C or H leaves no faster than its vapour pressure in that functional allows (where it isn't also a reactant, and the calculated solids and 100 Pa of O2 can make it up; RPBE's is often many powers of ten above the others', and can give false etching), and the face keeps its structure. In a cycle, residues stay on top and block the face, and a solid that their chemical potentials favour is only noted. The precursor was also run by itself, on the steps that all its cycles on this face share, and once more with its metal's carbides, nitrides, oxides and phosphides free to grow and one atomic layer of the film within reach. Any carbon of its own can also become graphite, with no barrier, in a third such run, and in no other. In those three its own O, and its N except on a nitride, are crowded as its other fragments are. No other solid has a surface of its own, so the model can miss the growth of an oxide that ends a real window. The cycles ended sooner only where they repeated exactly, or were very slow to integrate. Any others are marked as still changing if their deposit varied by over 5% plus 0.005 atoms a nm² in the last 30, unless they swing. A swing's mean can depend on the time steps. Bare foreign adatoms that are under 1e-20 a site name no solid, unless the face also holds islands of them, or bare carbon chains.", "crowding": "A fragment's binding weakens as in DFT's layers of it, or of one with the same two or more atoms other than H, and steeply beyond the densest, which a small cell can make too sharp for a large ligand. Any other, and NH3, is raised by the layer's spreading pressure times its van der Waals footprint, and if it's volatile by at most its binding. Any attraction in DFT's layers is left out, unless single atoms gather into islands. A gas with a calculated vapour pressure counts as volatile above 1e-4 Pa, a sharp switch that can itself start or stop the growth. Only this cycle's own layers lend their curves, so another cycle on this face may crowd the same fragment differently. A molecule that may lie on top of the layer takes almost no room, so one that evaporates slowly can pile up past a layer. A metal complex's saddle is raised as its reactants are, and any other by the mean of its two sides. There are no hydrogen bonds between unlike species, so NH3 and H2O are hindered too much. In 5678 of our rev-vdW-DF2 calculations of a fragment or a saddle in a layer of another, made after this rule was chosen, the mean rise was 0.52 eV, and 0.80 eV by this rule, whose mean error was 0.50 eV (77% of the rises' mean size). 40% of those layers were of O, CO, Cl or F, and 75% on pure metals. A full layer can jam, since a step's products need their whole size in it, which can give a false lack of growth. Growth can be very sensitive to those sizes: making one residue 7% smaller cut one cycle's a hundredfold, and giving fragments that differ only in H their own sizes, in place of one, moved some onsets by over 200 K, in several functionals alike. The model also assumes that H crowds only H, that bare metal atoms crowd only each other, that a co-reactant's own O, N, halogen, Si, B, Al or Zn species crowd only each other (but for O beside a halide or oxide precursor), and that all the rest crowd each other. In DFT's layers those groups do crowd each other. The assumption stands in for a real layer's defects and for reactions on top of it, so the groups' amounts can add up to more than a real face holds. One further run has a single group. Where a layer was calculated in two cells, and its lone fragment binds more strongly in the wider one than in the narrower, that gain is left out, as is any smaller repulsion."}, "checks_against_measurements": ["This model missed our pass mark against published processes (70% of each outcome right, and temperatures within 50 K, better than guessing their median and 75% in order). So did an earlier version, whose cases guided its changes. It ran at its own doses, on flat faces, and is fitted to no case, but wasn't built blind to any. Growth counted, self-limited or not, at any temperature that the paper tried, unless one foreign solid stayed favoured. The figures are rev-vdW-DF2's. Its new cases are too few for a pass. Of 6 processes that grew the metal, it grew it in 3, but all of those are just old cases with one more dose. In 6 that grew an oxide or a nitride, it grew no metal, but nothing else either. For 7 precursors, its temperatures of decomposition were a mean 219 K from the published ones (42% of the absolute temperature; +162 K with its sign), or 120 K (23%; +40 K) if their carbon can become graphite, against 85 K for guessing their median. Many of the published ones are only upper bounds, and one is disputed. On the old cases, which are no test of the changes, it grew the metal in 19 of the 24 that did (RPBE in 4, and rev-vdW-DF2 in 2 if every adsorbate crowds every other), and wrongly in 3 of the 11 that didn't. It was off by 78 K (16%; +58 K) in 18 lowest reported temperatures of growth, against 47 K for guessing, and by 267 K (50%; +255 K) in 8 of decomposition, or 126 K (24%; +37 K) with graphite, against 86 K. Temperatures outside 50 to 650 °C count as those ends, and without graphite 9 of the 15 precursors didn't decompose below 650 °C. Most of the processes that grew the metal burn the ligands of Ru, Rh or Ir, and none confirms the model's growth from a chloride, or of a silicide or an aluminide.", "Against the tabulated enthalpies of 26 whole reactions of 12 precursors (halides, carbonyls and RuO₄), for each molecule of precursor, the mean absolute error was 1.57 eV (47% of the mean size) in rev-vdW-DF2, 1.59 (47%) in r²SCAN+rVV10, 1.94 (57%) in optB88-vdW and 1.76 (52%) in RPBE. Every one was too far uphill in every method, so the methods' spread doesn't show this error. VASP repeated three of them in all but RPBE, and was a further 0.05 to 0.36 eV uphill (2% to 13% of the error). In rev-vdW-DF2, 93 differences between them of over 0.3 eV (5.1 on average) were 15% off, and 95% had the right sign. So rev-vdW-DF2 missed our pass mark (0.5 eV and 15%). For 3 that burn two precursors' ligands, the mean absolute error was 5.53 eV (8.9% of the mean size) in rev-vdW-DF2, 4.46 (7.1%) in r²SCAN+rVV10, 5.67 (9.1%) in optB88-vdW and 4.88 (7.8%) in RPBE. So rev-vdW-DF2 missed our pass mark (the same).", "Against 15 barriers of small molecules on Ru, Rh, Ir and NiAl, derived from measurements (three are those of functionals that match molecular beams, one of them RPBE), the mean absolute error was 0.41 eV (46% of the mean size) in rev-vdW-DF2, 0.50 (55%) in r²SCAN+rVV10, 0.35 (39%) in optB88-vdW and 0.16 (18%) in RPBE. On average rev-vdW-DF2 put the 7 from the gas 0.56 eV (77%) too low, the 5 splittings on the surface 0.29 eV (31%) too low and the 3 recombinations 0.28 eV (22%) too high. In rev-vdW-DF2, 29 differences between them of over 0.2 eV (0.87 on average) were 58% off, and 86% had the right sign. So rev-vdW-DF2 missed our pass mark (0.2 eV and 25%, with differences under 50% off and 85% right in sign). RPBE met it. Trends between faces are barely tested. No measured case had a halogen, a precursor or a large ligand, or was on Mo or a silicide.", "Against 9 binding energies of H, O and small molecules on Ru, Rh and Ir, derived from measurements, the mean absolute error was 0.33 eV (29% of the mean size) in rev-vdW-DF2, 0.49 (43%) in r²SCAN+rVV10, 0.33 (29%) in optB88-vdW and 0.29 (25%) in RPBE. In rev-vdW-DF2, all of them were too strong. RPBE's error is mostly that of NH₃ and two alkanes, which it binds too weakly or not at all. In rev-vdW-DF2, 7 differences between them of over 0.2 eV (0.61 on average) were 25% off, and 100% had the right sign. So rev-vdW-DF2 missed our pass mark (0.2 eV and 25%, with differences under 50% off and 85% right in sign). Trends between faces are barely tested. No measured case had a halogen, a precursor or a large ligand, or was on Mo or a compound."], "this_network": {"fragments": 130, "steps": {"with a saddle": 217, "with no saddle on their lowest proposed path": 4, "with an estimated top": 6, "dropped, since a fragment of theirs falls apart by itself": 1}, "layers": 12}, "how_steps_are_given": "Each functional's list is the reaction energy and the barrier (electronic, in eV), and log10 of the rate constant per second at 200, 300 and 400 °C. All are for the bare face, and count from reactants that lie apart, so crowding changes them. A rate is the constant times each reactant's coverage, and a landing's is for one site at its dose's pressure. The bonds and the prefactor are rev-vdW-DF2's, and the prefactor goes with the electronic barrier at 300 °C. The lists of fastest steps rank only scissions, chosen transfers and desorption, and not additions or most other reverse steps, which may be faster.", "cycle": {"simulation": "rev-vdW-DF2's at 375 °C", "outcome": "self-limited growth", "its last cycle's balance for each Ru atom, to two figures, without traces but with side reactions, which an endless supply of gas can make huge": "Ru(EtCp)(dmpd)(g) + 1e+07 O3(g) → Ru(s) + 12 CO2(g) + 1.9 CO(g) + 9.5 H2(g) + 1.5e+07 O2(g) + 0.51 H2O(g)", "route": "One closed route along that cycle's net flows, for one unit of Ru. Others run beside it, so its net reaction needn't be the balance.", "net": {"reaction": "Ru(EtCp)(dmpd)(g) + 28 O3(g) → Ru(s) + 14 CO2(g) + 10 H2(g) + 28 O2(g)", "electronic energy, and free energy at 200, 300 and 400 °C with each gas at 1 bar, in eV": {"rev-vdW-DF2": [-91.03, -107.21, -110.32, -113.38], "r²SCAN+rVV10": [-103.33, -119.52, -122.62, -125.69], "optB88-vdW": [-92.85, -109.03, -112.14, -115.21], "RPBE": [-95.42, -111.61, -114.71, -117.78]}, "agreement": "The functionals agree on the sign at 300 °C, where they differ by up to 12.30 eV, or 11% of its mean size.", "by_other_methods": {"about": "Enthalpy at 298 K, partly from measurement. The gases and the solid's free atoms are in each method, in Gaussians, with rev-vdW-DF2's vibrations. The atoms condense by their elements' measured enthalpies of sublimation (CRC Handbook, 2000), and a compound forms from its elements in rev-vdW-DF2. It has no spin–orbit coupling, whose lowering of a heavy atom would put deposition further downhill. No rate or simulation uses it. Against the tabulated enthalpies of 12 reductions of gaseous halides and oxides by H₂, the mean absolute error was 0.46 eV (20% of the mean size) in ωB97M-V, 0.55 (23%) in ωB97M(2) and 0.35 (15%) in CCSD(T). So ωB97M-V missed our pass mark (0.5 eV and 15%). On the 26 reactions by which the slabs' methods were checked, the mean absolute error was 0.72 eV (21% of the mean size) in ωB97M-V, 0.85 (25%) in ωB97M(2) and 0.32 (9.4%) in CCSD(T). On the 3 that burn ligands, the mean absolute error was 1.68 eV (2.7% of the mean size) in ωB97M-V, 1.68 (2.7%) in ωB97M(2) and 0.32 (2.1%) in CCSD(T) (on the 1 that gave a value). No scored case had Rh or Ir.", "enthalpy_at_25_°C_eV": {"CCSD(T)": -101.59, "ωB97M-V": -110.19, "ωB97M(2)": -108.84}}}, "doses": [{"dose": "Ru(EtCp)(dmpd)", "sum": "Ru(EtCp)(dmpd)(g) → Ru(s) + CCHCHC* + 3 CCHC* + 15/2 H2(g) + C*", "steps": [{"step": "Ru(EtCp)(dmpd)(g) → Ru(EtCp)(dmpd)*", "rev-vdW-DF2": [-1.49, 0.0, 3.7, 3.6, 3.6], "r²SCAN+rVV10": [-1.93, 0.0, 3.7, 3.6, 3.6], "optB88-vdW": [-1.49, 0.0, 3.7, 3.6, 3.6], "RPBE": [0.62, 0.62, -7.1, -5.9, -5.0]}, {"step": "Ru(EtCp)(dmpd)* → Ru(CH3C(CH)CHC(CH2)CH3)(EtCp)* + H*", "rev-vdW-DF2": [-2.95, 0.38, 10.8, 11.2, 11.5], "r²SCAN+rVV10": [-3.11, 0.36, 11.1, 11.4, 11.6], "optB88-vdW": [-2.75, 0.55, 9.0, 9.7, 10.2], "RPBE": [-1.98, 1.07, 3.5, 5.1, 6.3], "bonds_at_the_saddle": "C–H 1.45 Å", "log10_prefactor": 14.5}, {"step": "Ru(CH3C(CH)CHC(CH2)CH3)(EtCp)* → Ru(EtCp)* + CH3C(CH)CHC(CH2)CH3*", "rev-vdW-DF2": [-0.31, 0.37, 9.3, 9.9, 10.4], "r²SCAN+rVV10": [-0.4, 0.34, 9.7, 10.2, 10.6], "optB88-vdW": [-0.29, 0.43, 8.7, 9.4, 9.9], "RPBE": [-0.49, 0.33, 9.8, 10.3, 10.7], "bonds_at_the_saddle": "Ru–C 2.72 Å", "log10_prefactor": 13.2}, {"step": "Ru(EtCp)* → Ru(cyclo[C(CHCH3)CHCHCHCH])* + H*", "rev-vdW-DF2": [-0.16, 0.72, 6.3, 7.3, 8.1], "r²SCAN+rVV10": [-0.23, 0.71, 6.4, 7.4, 8.2], "optB88-vdW": [0.09, 0.83, 5.1, 6.3, 7.2], "RPBE": [0.87, 1.09, 2.3, 4.0, 5.3], "bonds_at_the_saddle": "C–H 1.62 Å", "log10_prefactor": 13.6}, {"step": "Ru(cyclo[C(CHCH3)CHCHCHCH])* → Ru* + cyclo[C(CHCH3)CHCHCHCH]*", "rev-vdW-DF2": [-0.47, 0.45, 7.8, 8.7, 9.4], "r²SCAN+rVV10": [-0.49, 0.44, 8.0, 8.9, 9.5], "optB88-vdW": [-0.51, 0.43, 8.1, 8.9, 9.6], "RPBE": [-0.56, 0.45, 7.9, 8.8, 9.4], "bonds_at_the_saddle": "Ru–C 2.54 Å", "log10_prefactor": 12.7}, {"step": "CH3C(CH)CHC(CH2)CH3* → CH3C(C)CHC(CH2)CH3* + H*", "rev-vdW-DF2": [-0.42, 0.18, 12.1, 12.3, 12.5], "r²SCAN+rVV10": [-0.47, 0.18, 12.1, 12.4, 12.5], "optB88-vdW": [-0.4, 0.21, 11.8, 12.1, 12.3], "RPBE": [-0.41, 0.2, 11.9, 12.2, 12.4], "bonds_at_the_saddle": "C–H 1.56 Å", "log10_prefactor": 13.9}, {"step": "CH3C(C)CHC(CH2)CH3* → CH3C(C)CHC(CH)CH3* + H*", "rev-vdW-DF2": [-0.51, 0.31, 10.9, 11.3, 11.6], "r²SCAN+rVV10": [-0.6, 0.26, 11.5, 11.8, 12.0], "optB88-vdW": [-0.42, 0.4, 10.0, 10.6, 11.0], "RPBE": [-0.48, 0.34, 10.6, 11.1, 11.4], "bonds_at_the_saddle": "C–H 1.48 Å", "log10_prefactor": 14.0}, {"step": "CH3C(C)CHC(CH)CH3* → CH3C(C)CHC(C)CH3* + H*", "rev-vdW-DF2": [-0.4, 0.16, 12.3, 12.5, 12.6], "r²SCAN+rVV10": [-0.44, 0.16, 12.4, 12.6, 12.7], "optB88-vdW": [-0.39, 0.19, 12.1, 12.3, 12.5], "RPBE": [-0.4, 0.17, 12.2, 12.4, 12.6], "bonds_at_the_saddle": "C–H 1.56 Å", "log10_prefactor": 13.9}, {"step": "cyclo[C(CHCH3)CHCHCHCH]* → cyclo[C(CHCH2)CHCHCHCH]* + H*", "rev-vdW-DF2": [-0.41, 0.56, 8.0, 8.8, 9.4], "r²SCAN+rVV10": [-0.52, 0.54, 8.2, 9.0, 9.6], "optB88-vdW": [-0.26, 0.66, 6.9, 7.9, 8.7], "RPBE": [-0.18, 0.69, 6.5, 7.6, 8.4], "bonds_at_the_saddle": "C–H 1.38 Å", "log10_prefactor": 13.7}, {"step": "cyclo[C(CHCH2)CHCHCHCH]* → cyclo[C(CHCH)CHCHCHCH]* + H*", "rev-vdW-DF2": [-0.18, 0.42, 9.8, 10.3, 10.7], "r²SCAN+rVV10": [-0.22, 0.42, 9.8, 10.4, 10.8], "optB88-vdW": [-0.1, 0.49, 9.0, 9.7, 10.2], "RPBE": [-0.09, 0.5, 8.9, 9.6, 10.1], "bonds_at_the_saddle": "C–H 1.59 Å", "log10_prefactor": 14.0}, {"step": "CH3C(C)CHC(C)CH3* → CH3C(C)CHC(C)CH2* + H*", "rev-vdW-DF2": [0.09, 1.02, 3.5, 5.1, 6.3], "r²SCAN+rVV10": [-0.01, 1.06, 3.1, 4.8, 6.0], "optB88-vdW": [0.22, 1.13, 2.4, 4.2, 5.5], "RPBE": [0.34, 1.23, 1.3, 3.3, 4.8], "bonds_at_the_saddle": "C–H 1.65 Å", "log10_prefactor": 14.1}, {"step": "CH3C(C)CHC(C)CH2* → CH3C(C)CHC(C)CH* + H*", "rev-vdW-DF2": [0.22, 0.75, 6.8, 7.9, 8.7], "r²SCAN+rVV10": [0.21, 0.77, 6.5, 7.7, 8.5], "optB88-vdW": [0.3, 0.82, 6.0, 7.3, 8.2], "RPBE": [0.3, 0.83, 5.9, 7.2, 8.1], "bonds_at_the_saddle": "C–H 1.68 Å", "log10_prefactor": 14.5}, {"step": "cyclo[C(CHCH)CHCHCHCH]* → cyclo[C(CHC)CHCHCHCH]* + H*", "rev-vdW-DF2": [-0.24, 0.36, 10.5, 11.0, 11.4], "r²SCAN+rVV10": [-0.29, 0.35, 10.5, 11.0, 11.4], "optB88-vdW": [-0.18, 0.4, 10.0, 10.6, 11.0], "RPBE": [-0.21, 0.38, 10.2, 10.8, 11.2], "bonds_at_the_saddle": "C–H 1.61 Å", "log10_prefactor": 14.1}, {"step": "CH3C(C)CHC(C)CH* → CH3C(C)CHC(C)C* + H*", "rev-vdW-DF2": [-0.01, 0.57, 8.3, 9.1, 9.7], "r²SCAN+rVV10": [-0.04, 0.58, 8.2, 9.0, 9.7], "optB88-vdW": [0.06, 0.64, 7.5, 8.5, 9.2], "RPBE": [0.03, 0.61, 7.8, 8.7, 9.4], "bonds_at_the_saddle": "C–H 1.66 Å", "log10_prefactor": 14.1}, {"step": "cyclo[C(CHC)CHCHCHCH]* → CHCHCHC(CH)CHC*", "rev-vdW-DF2": [0.29, 0.95, 3.1, 4.8, 6.0], "r²SCAN+rVV10": [0.22, 1.0, 2.5, 4.3, 5.5], "optB88-vdW": [0.44, 1.01, 2.5, 4.2, 5.5], "RPBE": [0.43, 1.0, 2.5, 4.3, 5.5], "bonds_at_the_saddle": "C–C 1.99 Å", "log10_prefactor": 13.1}, {"step": "CHCHCHC(CH)CHC* → CCHCHC(CH)CHC* + H*", "rev-vdW-DF2": [-0.34, 0.25, 11.5, 11.8, 12.1], "r²SCAN+rVV10": [-0.38, 0.25, 11.5, 11.8, 12.1], "optB88-vdW": [-0.31, 0.27, 11.2, 11.6, 11.9], "RPBE": [-0.33, 0.25, 11.4, 11.8, 12.0], "bonds_at_the_saddle": "C–H 1.60 Å", "log10_prefactor": 14.0}, {"step": "CH3C(C)CHC(C)C* → CH3C(C)CHCC* + C*", "rev-vdW-DF2": [-0.19, 0.93, 4.0, 5.7, 6.9], "r²SCAN+rVV10": [-0.35, 0.95, 3.9, 5.6, 6.8], "optB88-vdW": [-0.23, 0.9, 4.4, 6.0, 7.2], "RPBE": [-0.24, 0.97, 3.6, 5.3, 6.6], "bonds_at_the_saddle": "C–C 2.30 Å", "log10_prefactor": 13.9}, {"step": "CCHCHC(CH)CHC* → CCHCHC(C)CHC* + H*", "rev-vdW-DF2": [-0.23, 0.34, 10.6, 11.2, 11.6], "r²SCAN+rVV10": [-0.27, 0.39, 10.1, 10.7, 11.2], "optB88-vdW": [-0.18, 0.29, 11.2, 11.6, 12.0], "RPBE": [-0.19, 0.18, 12.4, 12.6, 12.8], "bonds_at_the_saddle": "C–H 1.61 Å", "log10_prefactor": 14.2}, {"step": "CCHCHC(C)CHC* → CCHCHCCHC* + C*", "rev-vdW-DF2": [-0.17, 0.99, 3.0, 4.8, 6.1], "r²SCAN+rVV10": [-0.28, 1.05, 2.4, 4.3, 5.7], "optB88-vdW": [-0.17, 0.9, 4.0, 5.6, 6.8], "RPBE": [-0.19, 0.83, 4.7, 6.3, 7.3], "bonds_at_the_saddle": "C–C 2.16 Å", "log10_prefactor": 13.5}, {"step": "CH3C(C)CHCC* → CH3C(C)CHC* + C*", "rev-vdW-DF2": [-0.62, 1.14, 1.4, 3.5, 4.9], "r²SCAN+rVV10": [-0.69, 1.27, 0.1, 2.4, 4.0], "optB88-vdW": [-0.58, 1.12, 1.7, 3.7, 5.1], "RPBE": [-0.59, 0.96, 3.4, 5.1, 6.3], "bonds_at_the_saddle": "C–C 2.05 Å", "log10_prefactor": 13.5}, {"step": "CCHCHCCHC* → CCHCHC* + CHC*", "rev-vdW-DF2": [-0.03, 1.11, 2.3, 4.3, 5.7], "r²SCAN+rVV10": [-0.11, 1.12, 2.2, 4.2, 5.6], "optB88-vdW": [0.01, 1.16, 1.7, 3.8, 5.3], "RPBE": [-0.05, 1.13, 2.1, 4.1, 5.6], "bonds_at_the_saddle": "C–C 1.89 Å", "log10_prefactor": 14.0}, {"step": "CH3C(C)CHC* → CH2C(C)CHC* + H*", "rev-vdW-DF2": [-0.09, 0.77, 6.0, 7.2, 8.0], "r²SCAN+rVV10": [-0.21, 0.72, 6.5, 7.6, 8.4], "optB88-vdW": [0.01, 0.87, 4.9, 6.3, 7.2], "RPBE": [0.16, 1.0, 3.5, 5.1, 6.2], "bonds_at_the_saddle": "C–H 1.47 Å", "log10_prefactor": 13.9}, {"step": "CH2C(C)CHC* → CH2CCHC* + C*", "rev-vdW-DF2": [0.15, 1.48, -1.7, 0.9, 2.8], "r²SCAN+rVV10": [0.06, 1.55, -2.5, 0.3, 2.3], "optB88-vdW": [0.15, 1.52, -2.2, 0.5, 2.5], "RPBE": [0.19, 1.54, -2.4, 0.4, 2.3], "bonds_at_the_saddle": "C–C 1.92 Å", "log10_prefactor": 13.9}, {"step": "CH2CCHC* → CHCCHC* + H*", "rev-vdW-DF2": [-0.27, 0.44, 9.7, 10.4, 10.8], "r²SCAN+rVV10": [-0.35, 0.4, 10.1, 10.7, 11.1], "optB88-vdW": [-0.16, 0.54, 8.7, 9.5, 10.1], "RPBE": [-0.19, 0.51, 9.0, 9.8, 10.3], "bonds_at_the_saddle": "C–H 1.51 Å", "log10_prefactor": 14.2}, {"step": "CHCCHC* → 2 CHC*", "rev-vdW-DF2": [-0.01, 1.23, 1.1, 3.3, 4.8], "r²SCAN+rVV10": [-0.11, 1.24, 1.0, 3.2, 4.8], "optB88-vdW": [0.06, 1.31, 0.3, 2.7, 4.3], "RPBE": [0.03, 1.3, 0.4, 2.7, 4.3], "bonds_at_the_saddle": "C–C 1.90 Å", "log10_prefactor": 14.1}, {"step": "CHC* + C* → CCHC*", "times": "3", "rev-vdW-DF2": [0.33, 1.23, 0.0, 2.3, 3.9], "r²SCAN+rVV10": [0.47, 1.34, -1.1, 1.4, 3.1], "optB88-vdW": [0.3, 1.25, -0.1, 2.2, 3.8], "RPBE": [0.27, 1.23, 0.1, 2.3, 3.9], "bonds_at_the_saddle": "C–C 1.90 Å", "log10_prefactor": 13.1}, {"step": "2 H* → H2*, with no saddle by assumption", "times": "15/2", "note": "Many starts of H2* fell apart as they relaxed on the learned potential PET-MAD, so the simulation lets it split and rejoin with no saddle, beside any path that has one. DFT didn't test that.", "reaction_energy_eV": {"rev-vdW-DF2": 0.71, "r²SCAN+rVV10": 0.77, "optB88-vdW": 0.67, "RPBE": 0.66}}, {"step": "H2* → H2(g)", "times": "15/2", "rev-vdW-DF2": [0.52, 0.52, 9.1, 9.9, 10.5], "r²SCAN+rVV10": [0.69, 0.69, 7.3, 8.5, 9.3], "optB88-vdW": [0.44, 0.44, 9.9, 10.6, 11.1], "RPBE": [0.28, 0.28, 11.6, 12.0, 12.3], "log10_prefactor": 14.5}, {"step": "Ru* → Ru(s)", "reaction_energy_eV": {"rev-vdW-DF2": -1.34, "r²SCAN+rVV10": -1.37, "optB88-vdW": -1.26, "RPBE": -1.24}}]}, {"dose": "O3", "sum": "CCHCHC* + 28 O3(g) + 3 CCHC* + C* → 14 CO2(g) + 5/2 H2(g) + 28 O2(g)", "steps": [{"step": "CCHCHC* → CHCHC* + C*", "rev-vdW-DF2": [0.28, 1.3, -0.4, 1.9, 3.6], "r²SCAN+rVV10": [0.14, 1.3, -0.4, 2.0, 3.6], "optB88-vdW": [0.3, 1.33, -0.7, 1.7, 3.4], "RPBE": [0.34, 1.35, -1.0, 1.5, 3.2], "bonds_at_the_saddle": "C–C 2.00 Å", "log10_prefactor": 13.4}, {"step": "O3(g) → O2* + O*", "times": "28", "note": "No minimum was found for O3*, whose pieces stand for it.", "rev-vdW-DF2": [-5.37, 0.0, 5.1, 5.0, 5.0], "r²SCAN+rVV10": [-5.83, 0.0, 5.1, 5.0, 5.0], "optB88-vdW": [-5.46, 0.0, 5.1, 5.0, 5.0], "RPBE": [-4.38, 0.0, 5.1, 5.0, 5.0]}, {"step": "CHCHC* → CCHC* + H*", "rev-vdW-DF2": [0.09, 0.65, 7.6, 8.6, 9.3], "r²SCAN+rVV10": [0.06, 0.66, 7.5, 8.5, 9.2], "optB88-vdW": [0.17, 0.73, 6.7, 7.9, 8.7], "RPBE": [0.14, 0.7, 7.0, 8.1, 8.9], "bonds_at_the_saddle": "C–H 1.67 Å", "log10_prefactor": 14.3}, {"step": "CCHC* → CHC* + C*", "times": "4", "rev-vdW-DF2": [-0.33, 0.91, 4.3, 5.9, 7.1], "r²SCAN+rVV10": [-0.47, 0.86, 4.7, 6.3, 7.4], "optB88-vdW": [-0.3, 0.95, 3.9, 5.6, 6.8], "RPBE": [-0.27, 0.96, 3.7, 5.5, 6.7], "bonds_at_the_saddle": "C–C 1.90 Å", "log10_prefactor": 13.9}, {"step": "CHC* + O* → CHCO*", "times": "4", "rev-vdW-DF2": [0.84, 2.14, -9.6, -5.6, -2.8], "r²SCAN+rVV10": [0.98, 2.37, -12.0, -7.6, -4.5], "optB88-vdW": [0.85, 2.1, -9.2, -5.3, -2.5], "RPBE": [0.65, 2.05, -8.7, -4.9, -2.2], "bonds_at_the_saddle": "C–O 1.81 Å", "log10_prefactor": 13.2}, {"step": "CHCO* → CO* + CH*", "times": "4", "rev-vdW-DF2": [-0.89, 0.36, 10.0, 10.6, 11.1], "r²SCAN+rVV10": [-0.95, 0.43, 9.3, 10.1, 10.6], "optB88-vdW": [-0.99, 0.34, 10.2, 10.8, 11.3], "RPBE": [-1.11, 0.26, 11.1, 11.5, 11.9], "bonds_at_the_saddle": "C–C 1.74 Å", "log10_prefactor": 13.8}, {"step": "O2* → O2(g)", "times": "28", "rev-vdW-DF2": [1.0, 1.0, 5.8, 7.5, 8.7], "r²SCAN+rVV10": [0.82, 0.82, 7.7, 9.1, 10.1], "optB88-vdW": [1.02, 1.02, 5.5, 7.3, 8.5], "RPBE": [0.36, 0.36, 12.6, 13.1, 13.1], "log10_prefactor": 16.3}, {"step": "CH* → C* + H*", "times": "4", "rev-vdW-DF2": [0.05, 0.84, 5.2, 6.6, 7.6], "r²SCAN+rVV10": [-0.04, 0.82, 5.4, 6.8, 7.8], "optB88-vdW": [0.11, 0.9, 4.6, 6.1, 7.2], "RPBE": [0.12, 0.9, 4.7, 6.2, 7.2], "bonds_at_the_saddle": "C–H 1.62 Å", "log10_prefactor": 14.1}, {"step": "C* + O* → CO*", "times": "10", "rev-vdW-DF2": [0.25, 2.28, -10.4, -6.1, -3.2], "r²SCAN+rVV10": [0.44, 2.51, -12.7, -8.1, -4.8], "optB88-vdW": [0.18, 2.3, -10.6, -6.3, -3.3], "RPBE": [-0.21, 2.21, -9.6, -5.5, -2.6], "bonds_at_the_saddle": "C–O 1.77 Å", "log10_prefactor": 13.9}, {"step": "CO* + O* → CO2*", "times": "14", "rev-vdW-DF2": [1.39, 1.67, -4.9, -1.8, 0.4], "r²SCAN+rVV10": [1.45, 1.85, -6.7, -3.3, -0.9], "optB88-vdW": [1.46, 1.68, -5.0, -1.9, 0.3], "RPBE": [1.5, 1.68, -4.9, -1.8, 0.3], "bonds_at_the_saddle": "O–C 1.69 Å", "log10_prefactor": 12.9}, {"step": "CO2* → CO2(g)", "times": "14", "rev-vdW-DF2": [0.5, 0.5, 10.9, 11.8, 12.4], "r²SCAN+rVV10": [0.74, 0.74, 8.3, 9.7, 10.6], "optB88-vdW": [0.45, 0.45, 11.4, 12.2, 12.8], "RPBE": [-0.37, 0.0, 13.0, 13.1, 13.1], "log10_prefactor": 16.2}, {"step": "2 H* → H2*, with no saddle by assumption", "times": "5/2", "values": "as above"}, {"step": "H2* → H2(g)", "times": "5/2", "values": "as above"}]}]}, "competing_reactions": {"fastest_steps_of_each_reactant_and_ligand": {"Ru(EtCp)(dmpd)*": [{"step": "Ru(EtCp)(dmpd)* → Ru(CH3C(CH)CHC(CH2)CH3)(EtCp)* + H*", "values": "as above"}, {"step": "Ru(EtCp)(dmpd)* → Ru(cyclo[C(CHCH3)CHCHCHCH])(dmpd)* + H*", "rev-vdW-DF2": [-2.78, 0.31, 10.2, 10.6, 10.9], "r²SCAN+rVV10": [-3.01, 0.33, 9.9, 10.4, 10.7], "optB88-vdW": [-2.47, 0.43, 8.9, 9.5, 10.0], "RPBE": [-1.11, 0.55, 7.6, 8.4, 9.1], "bonds_at_the_saddle": "C–H 1.43 Å", "log10_prefactor": 13.3}, {"step": "Ru(EtCp)(dmpd)* → Ru(EtCp)* + dmpd*", "note": "Its top isn't a converged saddle, but is held where a learned potential's was.", "rev-vdW-DF2": [-2.82, 0.77, 5.0, 6.3, 7.2], "r²SCAN+rVV10": [-3.05, 0.83, 4.3, 5.8, 6.8], "optB88-vdW": [-2.63, 0.8, 4.6, 6.0, 7.0], "RPBE": [-2.04, 0.89, 3.7, 5.3, 6.3], "log10_prefactor": 13.1}, {"step": "Ru(EtCp)(dmpd)* → Ru(EtCp)(dmpd)(g)", "rev-vdW-DF2": [1.49, 1.49, 1.3, 4.0, 6.0], "r²SCAN+rVV10": [1.93, 1.93, -3.4, 0.2, 2.7], "optB88-vdW": [1.49, 1.49, 1.3, 4.0, 6.0], "RPBE": [-0.62, 0.0, 13.0, 13.1, 13.1], "log10_prefactor": 17.2}], "dmpd*": [{"step": "dmpd* → CH3C(CH)CHC(CH2)CH3* + H*", "rev-vdW-DF2": [-0.44, 0.32, 10.8, 11.2, 11.5], "r²SCAN+rVV10": [-0.46, 0.3, 11.1, 11.5, 11.7], "optB88-vdW": [-0.41, 0.39, 10.1, 10.6, 11.0], "RPBE": [-0.43, 0.35, 10.5, 11.0, 11.3], "bonds_at_the_saddle": "C–H 1.56 Å", "log10_prefactor": 14.1}, {"step": "dmpd* + O* → CH3C(CH)CHC(CH2)CH3* + OH*", "rev-vdW-DF2": [0.29, 1.46, -1.0, 1.5, 3.2], "r²SCAN+rVV10": [0.35, 1.54, -1.9, 0.7, 2.6], "optB88-vdW": [0.29, 1.51, -1.6, 1.0, 2.8], "RPBE": [0.24, 1.5, -1.5, 1.1, 2.9], "bonds_at_the_saddle": "C–H 1.49 Å, H–O 1.28 Å", "log10_prefactor": 14.3}], "(EtCp)*": [{"step": "(EtCp)* → cyclo[C(CHCH3)CHCHCHCH]* + H*", "rev-vdW-DF2": [-0.63, 0.17, 12.1, 12.3, 12.4], "r²SCAN+rVV10": [-0.68, 0.17, 12.1, 12.2, 12.4], "optB88-vdW": [-0.57, 0.24, 11.4, 11.7, 11.9], "RPBE": [-0.48, 0.24, 11.3, 11.6, 11.8], "bonds_at_the_saddle": "C–H 1.46 Å", "log10_prefactor": 13.7}, {"step": "(EtCp)* + O* → cyclo[C(CHCH3)CHCHCHCH]* + OH*", "rev-vdW-DF2": [0.1, 1.27, 0.6, 2.8, 4.3], "r²SCAN+rVV10": [0.13, 1.39, -0.7, 1.7, 3.4], "optB88-vdW": [0.13, 1.32, 0.1, 2.3, 3.9], "RPBE": [0.19, 1.34, -0.2, 2.1, 3.8], "bonds_at_the_saddle": "C–H 1.41 Å, H–O 1.35 Å", "log10_prefactor": 13.9}]}, "the_precursor_alone": {"about": "One dose and purge of the precursor on the clean face at 400 °C, in rev-vdW-DF2's simulation.", "gases_given_off_less_taken_up_per_nm2": {"H2(g)": 9.0, "Ru(EtCp)(dmpd)(g)": -1.3}, "left_on_each_nm2": {"CCHCHC*": 2.2, "CCHCHC(C)CHC*": 1.1, "CCHC*": 0.38, "CCHCHCCHC*": 0.095}, "one_of_its_routes": "Ru(EtCp)(dmpd)(g) → Ru(s) + CCHCHC(C)CHC* + CCHCHC* + CCHC* + 7 H2(g)", "steps": [{"step": "Ru(EtCp)(dmpd)(g) → Ru(EtCp)(dmpd)*", "values": "as above"}, {"step": "Ru(EtCp)(dmpd)* → Ru(CH3C(CH)CHC(CH2)CH3)(EtCp)* + H*", "values": "as above"}, {"step": "Ru(CH3C(CH)CHC(CH2)CH3)(EtCp)* → Ru(EtCp)* + CH3C(CH)CHC(CH2)CH3*", "values": "as above"}, {"step": "Ru(EtCp)* → Ru(cyclo[C(CHCH3)CHCHCHCH])* + H*", "values": "as above"}, {"step": "Ru(cyclo[C(CHCH3)CHCHCHCH])* → Ru* + cyclo[C(CHCH3)CHCHCHCH]*", "values": "as above"}, {"step": "CH3C(CH)CHC(CH2)CH3* → CH3C(C)CHC(CH2)CH3* + H*", "values": "as above"}, {"step": "CH3C(C)CHC(CH2)CH3* → CH3C(C)CHC(CH)CH3* + H*", "values": "as above"}, {"step": "CH3C(C)CHC(CH)CH3* → CH3C(C)CHC(C)CH3* + H*", "values": "as above"}, {"step": "cyclo[C(CHCH3)CHCHCHCH]* → cyclo[C(CHCH2)CHCHCHCH]* + H*", "values": "as above"}, {"step": "cyclo[C(CHCH2)CHCHCHCH]* → cyclo[C(CHCH)CHCHCHCH]* + H*", "values": "as above"}, {"step": "CH3C(C)CHC(C)CH3* → CH3C(C)CH* + CH3CC*", "rev-vdW-DF2": [0.49, 1.47, -1.6, 1.1, 2.9], "r²SCAN+rVV10": [0.43, 1.51, -2.0, 0.7, 2.6], "optB88-vdW": [0.57, 1.55, -2.4, 0.4, 2.4], "RPBE": [0.4, 1.47, -1.5, 1.1, 2.9], "bonds_at_the_saddle": "C–C 2.09 Å", "log10_prefactor": 14.0}, {"step": "cyclo[C(CHCH)CHCHCHCH]* → cyclo[C(CHC)CHCHCHCH]* + H*", "values": "as above"}, {"step": "cyclo[C(CHC)CHCHCHCH]* → CHCHCHC(CH)CHC*", "values": "as above"}, {"step": "CHCHCHC(CH)CHC* → CCHCHC(CH)CHC* + H*", "values": "as above"}, {"step": "CCHCHC(CH)CHC* → CCHCHC(C)CHC* + H*", "values": "as above"}, {"step": "CH3C(C)CH* → CH3C(C)C* + H*", "rev-vdW-DF2": [0.07, 0.63, 7.6, 8.6, 9.3], "r²SCAN+rVV10": [0.05, 0.65, 7.5, 8.5, 9.2], "optB88-vdW": [0.16, 0.71, 6.8, 7.9, 8.7], "RPBE": [0.14, 0.7, 6.9, 8.0, 8.7], "bonds_at_the_saddle": "C–H 1.66 Å", "log10_prefactor": 14.2}, {"step": "CH3C(C)C* → CH3CC* + C*", "rev-vdW-DF2": [-0.26, 0.82, 5.0, 6.5, 7.6], "r²SCAN+rVV10": [-0.4, 0.82, 5.1, 6.6, 7.6], "optB88-vdW": [-0.23, 0.82, 5.0, 6.5, 7.6], "RPBE": [-0.21, 0.84, 4.9, 6.4, 7.5], "bonds_at_the_saddle": "C–C 2.05 Å", "log10_prefactor": 13.8}, {"step": "CH3CC* → CH3C* + C*", "times": "2", "rev-vdW-DF2": [-0.33, 0.95, 3.1, 4.8, 6.0], "r²SCAN+rVV10": [-0.43, 0.98, 2.9, 4.6, 5.9], "optB88-vdW": [-0.35, 0.95, 3.2, 4.9, 6.1], "RPBE": [-0.28, 0.96, 3.0, 4.7, 5.9], "bonds_at_the_saddle": "C–C 2.07 Å", "log10_prefactor": 13.2}, {"step": "CH3C* → CH2C* + H*", "times": "2", "rev-vdW-DF2": [-0.1, 0.47, 8.3, 8.9, 9.4], "r²SCAN+rVV10": [-0.18, 0.42, 8.8, 9.3, 9.8], "optB88-vdW": [-0.01, 0.56, 7.3, 8.1, 8.7], "RPBE": [0.08, 0.64, 6.5, 7.5, 8.2], "bonds_at_the_saddle": "C–H 1.61 Å", "log10_prefactor": 13.1}, {"step": "CH2C* → CHC* + H*", "times": "2", "rev-vdW-DF2": [-0.1, 0.81, 6.2, 7.5, 8.4], "r²SCAN+rVV10": [-0.18, 0.77, 6.6, 7.8, 8.7], "optB88-vdW": [0.03, 0.94, 4.8, 6.3, 7.4], "RPBE": [0.05, 0.93, 4.9, 6.4, 7.4], "bonds_at_the_saddle": "C–H 1.48 Å", "log10_prefactor": 14.6}, {"step": "CHC* + C* → CCHC*", "times": "2", "values": "as above"}, {"step": "CCHC* + H* → CHCHC*", "rev-vdW-DF2": [-0.09, 0.56, 7.3, 8.3, 9.1], "r²SCAN+rVV10": [-0.06, 0.6, 6.9, 8.0, 8.8], "optB88-vdW": [-0.17, 0.56, 7.3, 8.4, 9.1], "RPBE": [-0.14, 0.56, 7.3, 8.4, 9.1], "bonds_at_the_saddle": "C–H 1.67 Å", "log10_prefactor": 13.3}, {"step": "CHCHC* + C* → CCHCHC*", "rev-vdW-DF2": [-0.28, 1.02, 2.0, 3.9, 5.3], "r²SCAN+rVV10": [-0.14, 1.16, 0.5, 2.7, 4.2], "optB88-vdW": [-0.3, 1.04, 1.8, 3.8, 5.1], "RPBE": [-0.34, 1.01, 2.1, 4.0, 5.4], "bonds_at_the_saddle": "C–C 2.00 Å", "log10_prefactor": 12.9}, {"step": "2 H* → H2*, with no saddle by assumption", "times": "7", "values": "as above"}, {"step": "H2* → H2(g)", "times": "7", "values": "as above"}, {"step": "Ru* → Ru(s)", "values": "as above"}]}, "by_thermodynamics": {"about": "Each reactant's most favourable overall reaction by itself or with the film, whatever its rate, among the calculated solids and this network's gases, by rev-vdW-DF2's free energy at 300 °C.", "Ru(EtCp)(dmpd)": {"reaction": "Ru(EtCp)(dmpd)(g) → Ru(s) + 9 C(s) + 5 CH4(g)", "electronic energy, and free energy at 200, 300 and 400 °C with each gas at 1 bar, in eV": {"rev-vdW-DF2": [-5.27, -7.92, -8.41, -8.88], "r²SCAN+rVV10": [-5.35, -8.01, -8.5, -8.97], "optB88-vdW": [-5.42, -8.07, -8.56, -9.03], "RPBE": [-4.61, -7.27, -7.76, -8.23]}, "agreement": "The functionals agree on the sign at 300 °C, where they differ by up to 0.80 eV, or 10% of its mean size."}, "O3": {"reaction": "3/2 Ru(s) + O3(g) → 3/2 RuO2(s)", "electronic energy, and free energy at 200, 300 and 400 °C with each gas at 1 bar, in eV": {"rev-vdW-DF2": [-6.59, -5.51, -5.3, -5.09], "r²SCAN+rVV10": [-7.4, -6.32, -6.11, -5.9], "optB88-vdW": [-7.05, -5.96, -5.75, -5.54], "RPBE": [-5.23, -4.15, -3.94, -3.73]}, "agreement": "The functionals agree on the sign at 300 °C, where they differ by up to 2.17 eV, or 41% of its mean size."}}, "decomposition_in_the_gas": {"method": "Single points in Gaussian bases in our DFT code, on PBE0-D3(BJ) structures, for the single steps that a search with the learned potential OrbMol-v2 found likeliest. Saddles have transition-state theory's rates, and bonds that break without one a ceiling, from rejoining at every collision. The rates are for 10 Pa of the vapour in 100 Pa of N2, and are forward ones alone, so less is lost where the products rejoin. Surfaces, chains and routes of several steps aren't counted, and can be far faster. Against 5 measured rates of silanes' and aluminium alkyls' eliminations at high pressure, the rates were off by a mean factor of 18.1 in ωB97M-V, 19.8 in PBE0-D3(BJ) and 86.0 in r²SCAN-D4. As free-energy barriers, in ωB97M-V, 8 differences between them of over 0.2 eV (0.68 on average) were 29% off, and 100% had the right sign. So ωB97M-V missed our pass mark (tenfold, with differences under 50% off and 85% right in sign). No transition metal's rate was checked, nor the slowing at low pressure. These rates aren't in the simulation.", "Ru(EtCp)(dmpd)": {"fastest_at_400_°C": "Ru(EtCp)(dmpd) → Ru(cyclo[C(CH2)CHCHCHCH])(dmpd) + CH3", "log10 of a ceiling on the calculated channels' forward rate per second at 200, 300 and 400 °C": {"ωB97M-V": [-18.6, -11.9, -7.2], "PBE0-D3(BJ)": [-16.9, -10.5, -6.0], "r²SCAN-D4": [-13.4, -7.6, -3.6], "ωB97M(2)": [-18.8, -12.1, -7.4]}}, "O3": {"fastest_at_400_°C": "O3 → O2 + O", "log10 of a ceiling on the calculated channels' forward rate per second at 200, 300 and 400 °C": {"ωB97M-V": [0.5, 1.8, 2.7], "PBE0-D3(BJ)": [0.5, 1.8, 2.7], "r²SCAN-D4": [-1.4, 0.2, 1.4], "ωB97M(2)": [0.3, 1.6, 2.5], "CCSD(T)": [-1.6, 0.1, 1.3]}}}}, "simulated_growth": {"about": "Simulated every 25 °C. Growth is the metal's atoms a nm² in the last cycle, and counts from 0.15. It's unlimited, as in chemical vapour deposition, if it's over 30 or if a dose of the precursor by itself still deposits over a quarter as much after 200 to 1,900 s of it, on the shared steps, which lack any traps or routes that this cycle's add. That deposit may then still be changing, by tenfold or more. What one reactant deposits otherwise is named at about that share, and etching is a net loss of the metal. Such rates assume an endless supply of gas. Self-limited growth needn't be saturated, since the cycle may clear the residues that stop a reactant by itself. A window is where growth is self-limited, the metal's share of the deposit is within 9 at.% of the film's, the precursor doesn't go on depositing with its residues, and no foreign solid is named. One is named only if it's favoured at the end of every dose (in unlimited growth, of the precursor's), among the elements and the incomplete set of compounds, nearly all binary, that were calculated. The face also has to hold over one atom a nm² of each of its foreign elements, even if only in whole ligands, so a solid may be favoured within a window too. Of several, the one that gains most for each of its atoms is named, though another may be more stable. All four functionals put every checked deposition from a halide, a carbonyl or RuO4 too far uphill, by about half of its enthalpy's mean size, so a lack of growth, or etching, may be false even where they agree.", "doubt": "The precursor's carbon has no sink in the model's main runs, so any that stays shuts the face, and limits the growth by assumption. A lack of deposition by the precursor alone, or a window's upper end, is therefore no sign that it's stable. In the other limit, if its carbon can also become graphite with no barrier, which may be too easy, the precursor alone first goes on depositing at 250 °C in rev-vdW-DF2. Only bare C atoms and chains become graphite, so any other fragments can jam the face, and delay that by over 100 K. Up to 400 °C the film is etched as RuO4 in only some functionals (350 to 400 °C in RPBE), so that may be their error. Whether rev-vdW-DF2 has a window rests on which adsorbates are assumed to crowd each other.", "rev-vdW-DF2": {"outcomes": {"50 to 225 °C": "no growth of Ru, with solid RuO2 favoured", "250 to 300 °C": "self-limited growth, with solid RuO2 favoured", "325 to 650 °C": "self-limited growth"}, "°C": [100, 150, 200, 250, 300, 350, 400], "Ru in a cycle": [0, 0, 0, 1.1, 1.4, 1.4, 1.6], "Ru from the precursor alone, with no sink for its carbon": [0, 0, 0, 0, 0, 0, 0], "Ru from the precursor alone, if its residues can form solids, and its carbon graphite, with no barrier": [0, 0, 0, 1.5, 3.6, 25, 530], "C left in broken ligands by its first dose": [20, 20, 20, 19, 19, 19, 19], "at_225_°C_where_the_cycles_give_no_growth": {"left_on_each_nm2": {"O*": 16, "RuO(EtCp)*": 1.8, "CH2C(C)CHC*": 0.83}, "most_limiting_step": "Ru(EtCp)* → Ru(cyclo[C(CHCH3)CHCHCHCH])* + H*, in the dose and purge of Ru(EtCp)(dmpd). Its barrier on the bare face is 0.72 eV. Made ten times faster both ways, it raises the growth a few cycles later from 9.5e-07 to 7.8e-06, the most of 39 tried that pile up no residue. Over the last 20 of 200 more cycles the mean growth is 8.8e-06 with that haste, and 9.9e-07 without."}}, "r²SCAN+rVV10": {"outcomes": {"50 to 250 °C": "no growth of Ru, with solid RuO2 favoured", "275 to 350 °C": "self-limited growth, with solid RuO2 favoured", "375 to 650 °C": "self-limited growth"}, "°C": [100, 150, 200, 250, 300, 350, 400], "Ru in a cycle": [0, 0, 0, 0, 1.3, 1.4, 1.4], "Ru from the precursor alone, with no sink for its carbon": [0, 0, 0, 0, 0, 0, 0], "Ru from the precursor alone, if its residues can form solids, and its carbon graphite, with no barrier": [0, 0, 0, 0, 1.6, 4.0, 42], "C left in broken ligands by its first dose": [21, 20, 20, 20, 19, 19, 19], "at_250_°C_where_the_cycles_give_no_growth": {"left_on_each_nm2": {"O*": 16, "RuO(EtCp)*": 2.2, "CH2C(C)CHC*": 0.17}, "most_limiting_step": "Ru(EtCp)* → Ru(cyclo[C(CHCH3)CHCHCHCH])* + H*, in the dose and purge of Ru(EtCp)(dmpd). Its barrier on the bare face is 0.71 eV. Made ten times faster both ways, it raises the growth a few cycles later from 1.2e-05 to 4.5e-05, the most of 36 tried that pile up no residue. Over the last 20 of 200 more cycles the mean growth is 4.4e-05 with that haste, and 1.2e-05 without."}}, "optB88-vdW": {"outcomes": {"50 to 225 °C": "no growth of Ru, with solid RuO2 favoured", "250 to 300 °C": "self-limited growth, with solid RuO2 favoured", "325 to 650 °C": "self-limited growth"}, "°C": [100, 150, 200, 250, 300, 350, 400], "Ru in a cycle": [0, 0, 0, 0.87, 1.3, 1.4, 1.6], "Ru from the precursor alone, with no sink for its carbon": [0, 0, 0, 0, 0, 0, 0], "Ru from the precursor alone, if its residues can form solids, and its carbon graphite, with no barrier": [0, 0, 0, 1.2, 3.9, 30, 380], "C left in broken ligands by its first dose": [18, 18, 18, 18, 18, 18, 18], "at_225_°C_where_the_cycles_give_no_growth": {"left_on_each_nm2": {"O*": 16, "RuO(EtCp)*": 1.8, "CH2C(C)CHC*": 0.77}, "most_limiting_step": "The face is still slowly filling with C, of which the doses remove less than they bring."}}, "RPBE": {"outcomes": {"50 to 325 °C": "no growth of Ru, with solid RuO2 favoured", "350 to 650 °C": "etching"}, "°C": [100, 150, 200, 250, 300, 350, 400], "Ru in a cycle": [0, 0, 0, 0, 0, -1.0, -1.1], "Ru from the precursor alone, with no sink for its carbon": [0, 0, 0, 0, 0, 0, 0], "Ru from the precursor alone, if its residues can form solids, and its carbon graphite, with no barrier": [0, 0, 0, 0, 0, 0, 0], "C left in broken ligands by its first dose": [0, 0, 0, 0, 0, 0, 0], "at_325_°C_where_the_cycles_give_no_growth": {"left_on_each_nm2": {"O*": 14}}}, "rev-vdW-DF2, if every adsorbate crowds every other": {"50 to 225 °C": "no growth of Ru, with solid RuO2 favoured", "250 to 475 °C": "no growth of Ru, with solid C favoured", "500 °C": "no growth of Ru, with solid RuO2 favoured", "525 to 550 °C": "self-limited growth, with solid C favoured", "575 to 625 °C": "self-limited growth", "650 °C": "self-limited growth, with solid C favoured"}}, "one_simulated_cycle": {"about": "Cycle 3 of rev-vdW-DF2's simulation at 375 °C, on each nm². Only the largest amounts are given.", "doses": [{"dose": "Ru(EtCp)(dmpd)", "gases_given_off_less_taken_up": {"H2(g)": 11, "CO2(g)": 3.5, "CO(g)": 2.8, "Ru(EtCp)(dmpd)(g)": -1.4, "H2O(g)": 0.34}, "left_after_its_purge": {"O*": 5.6, "CCHCHC*": 2.7, "C*": 1.0, "CCHC*": 0.38, "CCHCHC(C)CHC*": 0.092, "CCHCHCCHC*": 0.051}}, {"dose": "O3", "gases_given_off_less_taken_up": {"O2(g)": 22000000, "O3(g)": -15000000, "CO2(g)": 14, "H2(g)": 2.7, "H2O(g)": 0.4}, "left_after_its_purge": {"O*": 16}}]}, "simulated_window_up_to_400_°C": {"rev-vdW-DF2": "325 to 400 °C", "r²SCAN+rVV10": "375 to 400 °C", "optB88-vdW": "325 to 400 °C", "RPBE": "none", "agreement": "The functionals disagree on whether there is one.", "rev-vdW-DF2, if every adsorbate crowds every other": "none", "what the precursor's own deposition leaves of each window if its carbon can also become graphite with no barrier": {"rev-vdW-DF2": "none", "r²SCAN+rVV10": "none", "optB88-vdW": "none"}, "caveat": "Within rev-vdW-DF2's window, a long dose of the precursor by itself favours solid C. It might go on decomposing on that solid, which the model can't show, so a real window may end far lower.", "solids_within_a_cycle": "At 375 °C rev-vdW-DF2 favours solid C after Ru(EtCp)(dmpd), by 0.73 eV an atom; and RuO2 after O3, by 0.75 eV an atom. The model keeps such atoms on top, for another dose to remove, so a real film may be less pure, or that solid.", "self-limited growth, without the window's other conditions": {"rev-vdW-DF2": "250 to 400 °C", "r²SCAN+rVV10": "275 to 400 °C", "optB88-vdW": "250 to 400 °C", "RPBE": "none"}}}